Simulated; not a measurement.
{"formula": "Y2Ni6Ga", "space_group": "C2/m", "property": "relaxed structure and formation energy", "method": {"name": "r²SCAN", "program": "dft", "known_error": "On alloys and other crystals with few anions or none in our tests, it missed measured formation enthalpies by 0.05 eV per atom and volumes by 1.5% on average. Its competing phases and elements may have used any of our builds. Put on one zero, their energies agreed within 0.13 meV per atom in nine of ten, but about one magnetic run in fifty ended in another state."}, "notes": ["A learned potential took the relaxation's first steps, and DFT finished it. No distortion of lower symmetry was looked for, except any that an order of spins or orbitals brings, so the crystal may be unstable against one.", "The hull is built from a list of measured and predicted phases of these elements, in the same method. Most of those were relaxed by a learned potential and then loosely by DFT, which in a few left the potential's cell as it was.", "In our tests the cohesive energies of 22 transition metals missed by 0.4 eV per atom on average, and a compound carries its elements' errors in proportion.", "The states at the Fermi level are averaged over about 0.1 eV.", "A label such as Ni1 counts that element's sites, in the structure's order.", "The formation energy is relative to hcp Y (ferromagnetic in r²SCAN, unlike the real metal; the moments lower that metal by about 40 meV per Y atom), ferromagnetic fcc Ni and α-Ga.", "Our list of phases has no other structure of this formula, so none was compared."], "structure": {"cell": {"a": 8.915, "b": 5.21, "c": 5.756, "beta": 103.62}, "sites": [["Y", "4i", 0.3573, 0, 0.1625], ["Ni", "4i", 0.1166, 0, 0.6672], ["Ni", "8j", 0.138, 0.2627, 0.3336], ["Ga", "2a", 0, 0, 0]], "relaxed_in": "r²SCAN", "before_relaxation": {"source": "a calculated one from the Alexandria database", "space_group": "C2/m", "cell": {"a": 9.01, "b": 5.281, "c": 5.791, "beta": 103.64}, "sites": [["Y", "4i", 0.3563, 0, 0.1605], ["Ni", "4i", 0.1179, 0, 0.6691], ["Ni", "8j", 0.1371, 0.2641, 0.3334], ["Ga", "2a", 0, 0, 0]]}}, "values": {"formation_energy_eV_per_atom": -0.38, "energy_above_hull_meV_per_atom": 59, "cohesive_energy_eV_per_atom": 4.71, "band_gap_eV": 0.0, "states_at_fermi_level_per_eV_per_atom": 0.53, "unenhanced_sommerfeld_coefficient_mJ_per_K2_per_mol_of_atoms": 1.24, "density_g_per_cm3": 7.67, "volume_Å3_per_atom": 14.43, "magnetic_order": "none", "dimensions_of_bonding": 3, "is_polar": false, "nearest_neighbours_Å": {"Ni–Ga": 2.39, "Ni–Ni": 2.4, "Y–Ni": 2.75}, "neighbours": {"Y": "11 Ni (6 at 2.75 to 2.77 and 5 at 3.12 to 3.14 Å), 3 Ga (1 at 3.10 and 2 at 3.14 Å) and 3 Y at 3.50 Å", "Ni1": "1 Ga at 2.39 Å, 7 Ni at 2.40 to 2.65 Å and 3 Y (2 at 2.77 and 1 at 3.14 Å)", "Ni2": "6 Ni at 2.40 to 2.74 Å, 1 Ga at 2.44 Å and 4 Y (2 at 2.75 to 2.76 and 2 at 3.12 to 3.14 Å)", "Ga": "6 Ni (2 at 2.39 and 4 at 2.44 Å) and 6 Y (2 at 3.10 and 4 at 3.14 Å) [icosahedron]"}, "lowest_mixture_of_other_formulas": [{"formula": "YNi4Ga", "space_group": "Cmmm", "share_of_atoms": 0.4, "formation_energy_eV_per_atom": -0.466, "structure_is_by_analogy": true}, {"formula": "YNi3", "space_group": "R-3m", "share_of_atoms": 0.356, "formation_energy_eV_per_atom": -0.349, "structure_is_from": "the Materials Project"}, {"formula": "Y3Ni6Ga2", "space_group": "Im-3m", "share_of_atoms": 0.244, "formation_energy_eV_per_atom": -0.524, "structure_is_from": "the Materials Project"}], "energy_above_that_mixture_meV_per_atom": 59}, "notes_on_the_results": {"notes": ["No lower state came from starting with parallel or opposed spins."]}, "run_times": {"relaxation_and_ground_state": ["The learned potential PET-OMat, first guess at the structure, which DFT may not use (9 atoms): 10 s on 4 vCPUs (AMD EPYC).", "r²SCAN single point, 8 runs (9 atoms): from 13 s (288 k-points, light settings) to 27 s (245 k-points, spin-polarised, light settings) on 4 vCPUs (AMD EPYC), summing to 2.5 min.", "r²SCAN single point, 5 runs: from 15 s (9 atoms, 756 k-points) to 21 s (18 atoms, 144 k-points, spin-polarised, light settings) on 16 vCPUs (AMD EPYC), summing to 92 s.", "r²SCAN relaxation (9 atoms, 294 k-points, 7 steps): 13 s on 16 vCPUs (AMD EPYC).", "r²SCAN single point with band energies (9 atoms, 384 k-points, bands at 467 k-points): 17 s on 16 vCPUs (AMD EPYC).", "Together these used 43 vCPU-minutes."]}}